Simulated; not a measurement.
{"formula": "Pb4Zr3TiO12", "space_group": "Pm", "property": "point defect", "of": {"defect": "O vacancy", "site": ["O", "1b", 0.1089, 0.5, 0.4264]}, "method": {"name": "DD-RSH-CAM supercell at one k-point, with the atoms held where r²SCAN left them after a search in PBEsol, and corrected for its size", "program": "Our DFT code for the hybrid's energies, with VASP 6.6.1 for the search and the defect's orbitals, our DFT code for the band gap and the permittivities, and pydefect 0.10.1 for the correction", "known_error": "Seven anion vacancies' levels were 0.2 eV from measured ones on average. Those checks against measurement, and any on this hybrid's levels in the notes, took its energies from VASP, and weren't repeated with our DFT code's, which are used here."}, "notes": ["The remaining notes are on the crystal's structure and ground state.", "In a wide-gap oxide of Ti, V, Nb, Ta, Mo or W, the gap in r²SCAN is typically 0 to 15% below the measured edge of absorption, by our tests.", "With spin–orbit coupling a gap in r²SCAN is usually too narrow, so it needn't be nearer the real one than the gap without."], "caution": "Some of these results are doubtful; see the notes after them.", "values": {"host_band_gap_eV": 4.41, "stable_charges": [2, 1, 0], "further_charges_may_be_stable": true, "transition_levels": [{"charges": "+2/+1", "above_valence_band_eV": 3.36, "below_conduction_band_eV": 1.05}, {"charges": "+1/0", "above_valence_band_eV": 3.5, "below_conduction_band_eV": 0.91}]}, "structure": {"cell": {"a": 4.212, "b": 11.591, "c": 5.823, "beta": 91.01}, "sites": [["Pb", "1a", 0, 0, 0], ["Pb", "1b", -0.0028, 0.5, -0.0048], ["Pb", "2c", 0.9923, 0.2619, 0.4875], ["Zr", "1a", 0.5539, 0, 0.4537], ["Zr", "2c", 0.552, 0.2543, 0.9497], ["Ti", "1b", 0.532, 0.5, 0.451], ["O", "1a", 0.0767, 0, 0.4091], ["O", "1b", 0.1089, 0.5, 0.4264], ["O", "2c", 0.0753, 0.2604, 0.916], ["O", "2c", 0.6038, 0.1205, 0.1707], ["O", "2c", 0.6057, 0.3793, 0.6688], ["O", "2c", 0.6053, 0.1352, 0.6739], ["O", "2c", 0.6121, 0.3836, 0.1927]], "relaxed_in": "r²SCAN", "starting_structure": "a calculated one from the Materials Project"}, "ground_state": {"method": "r²SCAN", "program": "our DFT code", "energy_above_hull_meV_per_atom": 31, "magnetic_order": "none"}, "notes_on_the_results": {"notes": ["The perfect crystal gains by a distortion that a defect or a carrier set off in another calculation, so it is probably unstable at 0 K, and these numbers are for the undistorted form.", "Charges from +2 to 0 were calculated, in a supercell of 80 atoms whose images lie 10.2 Å apart. There, at one mean-value k-point, away from Γ, VASP relaxed seven defect structures with PBEsol, and then, with r²SCAN, the best at each charge that the defect held. A relaxation stops, often at its first step in the second functional, once it is predicted to gain under 4 meV more in the first or 8 meV in the second, and that gain is counted. One that runs out of steps may have up to 50 meV left. The size correction (after Kumagai and Oba) uses a static permittivity of 24 to 93 by axis. Of three sites it is on the one that is lowest at a charge of +2, by 0.56 and 0.69 eV in PBEsol. Its other charges were started only there, and on another site its levels may differ. Of the seven sites that O has, only three were calculated.", "VASP then ran DD-RSH-CAM on four of the defect's structures and on the perfect cell, with the atoms held. Those are the states that were stable in r²SCAN or might become so, and the hybrid hasn't tested any other charge. The valence-band top is the perfect cell's highest level, moved by r²SCAN's step from its k-point to the true top, and the gap of 4.4 eV is DD-RSH-CAM's by our DFT code. These values leave out spin–orbit coupling, which narrows the ground state's gap by 0.21 eV. DD-RSH-CAM's share of exact exchange falls from 100% at short range to 18% at long range, which is the inverse of the crystal's electronic permittivity, and is half way between at 0.4 Å. Where a band edge is made of d levels whose shell isn't full, DD-RSH-CAM's gap can be far too wide: by 1 to 3 eV in the monoxides from MnO to NiO (Liu et al., 2020, J. Phys.: Condens. Matter 32, 015502). In our tests it is 0.7 eV too wide in TiO₂, whose shell is empty, and in LiCoO₂, whose cobalt has no moment, it is 6.5 eV where HSE06 gives 4.2. Our DFT code then ran each of VASP's DD-RSH-CAM supercells again, with its own PAW files, starting from VASP's spins, and sought no other spin. The hybrid's energies and forces, the potentials for its size corrections and the perfect cell's levels are all our DFT code's. VASP's runs give only the shapes and heights of the defect's orbitals, which decide whether a state counts, and the atoms' shares of the spin.", "As the Fermi level rises through the gap, the defect's charge goes from +2 to +1, then 0. (+2/+1) lies 3.36 eV above the valence-band top and 1.05 eV below the conduction-band bottom. (+1/0) lies 3.50 eV above the valence-band top and 0.91 eV below the conduction-band bottom. No negative state was found to be stable in the gap.", "Counting from the valence-band top, the study from r²SCAN's energies, in HSE06's gap of 3.9 eV, has (+2/0) at 3.02 eV. That puts (+2/0) 0.92 eV below HSE06's conduction-band bottom.", "At a charge of +2, its nearest Ti (at first 1.79 Å away) moves about 0.6 Å outwards. At a charge of +1, with one unpaired electron and 89% of the atoms' spin on one Ti, its nearest Ti (at first 1.79 Å away) moves about 0.55 Å outwards. At a charge of 0, its nearest Ti (at first 1.79 Å away) moves about 0.4 Å outwards.", "At a charge of +1, DD-RSH-CAM leaves a force of 1.1 eV/Å, net of any in the perfect cell, on an atom, so that state might gain up to some tenths of an eV by relaxing.", "No run was made at a negative charge, since the search stops where PBEsol shows no level of the defect's own for more electrons, so such a state isn't ruled out.", "The charge +1 is stable by only 0.07 eV, which is within this method's error, so it may not be stable at all."]}, "run_times": {"this_property": ["Our DFT code, r²SCAN DFPT permittivity and Born charges with their ground state (20 atoms, 40 k-points, further k-points of its own for the field's response): 4 s on one H100 GPU.", "Our DFT code, RPA@r²SCAN dielectric matrix at one q-point with its ground state (20 atoms, 4 k-points, 1,186 empty bands, 150 eV screening cutoff): 60 s on 16 vCPUs (AMD EPYC).", "Our DFT code, DD-RSH-CAM single point (20 atoms, 20 k-points): 72 s on 16 vCPUs (AMD EPYC).", "Our DFT code, DD-RSH-CAM's screened stand-in single point with band energies (20 atoms, 20 k-points, bands at 5 k-points): 2.7 min on 16 vCPUs (AMD EPYC).", "Our DFT code, r²SCAN single point (20 atoms, 40 k-points): 25 s on 4 vCPUs (Intel Xeon Platinum 8488C).", "Our DFT code, HSE06 single point with band energies (20 atoms, 20 k-points, bands at 5 k-points): 2.1 min on 16 vCPUs (AMD EPYC).", "Our DFT code, r²SCAN single point with band energies (20 atoms, 64 k-points, bands at 4 k-points): 33 s on 4 vCPUs (Intel Xeon Platinum 8488C).", "Our DFT code, r²SCAN DFPT Γ-point phonons, permittivity and Born charges with their ground state (20 atoms, 40 k-points, further k-points of its own for the field's response): 7 s on one H100 GPU.", "Our DFT code, r²SCAN DFPT Γ-point phonons with their ground state (20 atoms, 150 k-points): 8 s on one H100 GPU.", "pydefect, finite-size charge corrections, 20 runs: 2 to 4 s each on 4 vCPUs, summing to 61 s.", "Our DFT code, DD-RSH-CAM single point of a supercell, 5 runs (1 k-point): from 4.7 min (79 atoms) to 43 min (79 atoms, spin-polarised) on 4 vCPUs (Intel Xeon), summing to 92 min.", "Its runs, timed or not, include those on the perfect crystal, and the semilocal search for the defect's structures."]}}